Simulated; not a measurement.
{"formula": "V2Te3", "space_group": "R-3c", "property": "plasma frequency and Fermi velocity", "method": {"name": "r²SCAN", "program": "The DFT code and BoltzTraP2 26.3.1", "known_error": "In our tests on 28 metals, its plasma frequencies missed the measured ones by 13% in the median and were mostly too high, most of all in the magnets Fe and FeSn, at 1.7 and 2.6 times the measured."}, "notes": ["BoltzTraP2 interpolated the bands from 111 irreducible k-points. The sums over the Fermi surface are at 300 K, without spin–orbit coupling. The plasma frequency is Drude's, unscreened. All electrons are taken to have one mean free path λ, which isn't calculated. Correlations that make electrons heavier are left out.", "These are the figures of the magnetic order that is given, and can change much with that order.", "The remaining notes are on the crystal's structure and ground state.", "r²SCAN can give a metal moments that are too large, or that the real one lacks, and can choose the wrong order.", "r²SCAN's large moments on V made several metals' volumes over 5% too large in our tests."], "caution": "The crystal's structure or ground state is in some doubt; see the notes after the results.", "structure": {"cell": {"a": 6.935, "c": 18.14}, "sites": [["V", "12c", 0, 0, 0.1656], ["Te", "18e", 0.3316, 0, 0.25]], "relaxed_in": "r²SCAN", "starting_structure": "a calculated one, made by putting other elements into a structure from the Materials Project or the Crystallography Open Database and relaxing it with the learned potential PET-OMat"}, "values": {"plasma_frequency_eV": 1.37, "rms_fermi_velocity_1e5_m_per_s": 1.53, "resistivity_times_mean_free_path_1e-16_ohm_m2": 49.2, "lowest_plasma_frequency_eV": 1.34, "highest_plasma_frequency_eV": 1.42, "resistivity_times_mean_free_path_along_best_axis_1e-16_ohm_m2": 48.4, "resistivity_times_mean_free_path_along_worst_axis_1e-16_ohm_m2": 50.9, "spin_polarisation_of_current_percent": 23}, "ground_state": {"method": "r²SCAN", "program": "dft", "energy_above_hull_meV_per_atom": 27, "magnetic_order": "ferromagnetic"}, "notes_on_the_results": {"notes": ["The plasma frequency is 1.34 eV in the ab plane and 1.42 along c, with a root mean square of 1.37.", "The resistivity times λ is 48.4 × 10⁻¹⁶ Ω m² in the ab plane and 50.9 along c, with a harmonic mean of 49.2.", "The mean plasma frequency is 1.07 eV for the majority spin and 0.85 eV for the minority spin, which add in squares. In these sums the two spins have 0.75 and 0.02 states per eV and atom, with root-mean-square velocities of 1.22 and 5.45 × 10⁵ m/s. With one relaxation time, the current's spin polarisation is 23%, in favour of the majority spin.", "The remaining notes are on the crystal's structure and ground state.", "The search of magnetic orders also led to another form, with space group C2/c and 25.11 Å³ per atom, which is 7 meV per atom lower.", "Another structure of this formula, one built by analogy in space group P-1, lies 23 meV per atom below the crystal."]}, "run_times": {"this_property": ["r²SCAN single point with band energies, 3 runs (10 atoms, 7×7×7 k-mesh, spin-polarised): from 16 s (bands at 44 k-points) to 36 s (bands at 320 k-points) on 16 vCPUs (AMD EPYC), summing to 73 s.", "BoltzTraP2, band interpolation and Boltzmann transport, 2 runs (10 atoms, 11 bands): 4 s (44 irreducible k-points) and 5 s (111 irreducible k-points) on 4 vCPUs (Intel Xeon).", "Together these used 20 vCPU-minutes."]}}